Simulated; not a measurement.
{"formula": "Ag2HgGeO4", "space_group": "Fmm2", "property": "Seebeck coefficient against doping and temperature", "of": {"carriers": "holes"}, "method": {"name": "Boltzmann equation at a constant relaxation time, on HSE06's bands with spin–orbit coupling", "program": "The DFT code and BoltzTraP2 26.3.1", "known_error": "In our tests on five undoped semimetals at 300 K, it had the wrong sign in two, and missed the measured coefficients by 8 to 79 μV/K, while it gave another, Fe₂VAl, a false gap of about 1 eV. In later tests with the DFT code on ScAs and WSi₂, whose bands overlap by over 1 eV, it had the right signs, and missed their small coefficients by up to 7 μV/K. Our only test on a doped crystal whose bands overlap by over 0.1 eV in r²SCAN was Cu₃SbSe₄, which is really a semiconductor, and there it missed measured coefficients by up to 370 μV/K. Our tests had bands that were fitted to HSE06's levels at fewer k-points."}, "notes": ["Each mass is that of one parabolic band with as many holes and the same conductivity or Seebeck coefficient. Those are of the holes alone, and count the undoped crystal's own among them.", "The values without an axis are for grains of all orientations side by side.", "While one sign of carrier conducts, the coefficient depends on how the relaxation time changes with energy, and not on its length. The second set of values has scattering in proportion to the density of states, which in doped crystals missed measurements by more, nearly always falling short, and sometimes had the wrong sign.", "Doping only moves the Fermi level in the static crystal's bands, which is crude at 10²¹ per cm³. Phonon drag and polarons are left out, and whether the crystal can be so doped or so heated isn't calculated.", "The remaining notes are on the crystal's structure and ground state.", "r²SCAN puts Cu's and Ag's filled d levels too high, so such a compound's gap is typically 0.8 to 1.5 eV too narrow, and can close."], "caution": "Some of these results are doubtful; see the notes after them.", "structure": {"cell": {"a": 6.661, "b": 6.844, "c": 10.677}, "sites": [["Ag", "8b", 0.25, 0.25, 0], ["Hg", "4a", 0, 0, 0.2181], ["Ge", "4a", 0, 0, 0.7631], ["O", "8c", 0, 0.201, 0.658], ["O", "8d", 0.2179, 0, 0.8548]], "relaxed_in": "r²SCAN", "starting_structure": "a calculated one from the Alexandria database"}, "values": {"net_doping_per_cm3": [1e+18, 1e+19, 1e+20, 1e+21], "seebeck_coefficient_microvolt_per_K": {"300 K": [677, 479, 286, 124], "600 K": [738, 580, 383, 194], "900 K": [-366, 381, 427, 235]}, "seebeck_coefficient_with_scattering_by_density_of_states_microvolt_per_K": {"300 K": [600, 402, 208, 43], "600 K": [-326, 478, 309, 124], "900 K": [-446, -541, 182, 180]}, "seebeck_coefficient_by_axis_microvolt_per_K": {"a": {"300 K": [674, 476, 283, 121], "600 K": [742, 574, 377, 186], "900 K": [-336, 416, 417, 224]}, "b": {"300 K": [685, 487, 294, 130], "600 K": [744, 585, 388, 198], "900 K": [-362, 387, 429, 236]}, "c": {"300 K": [662, 464, 270, 110], "600 K": [718, 576, 380, 196], "900 K": [-406, 308, 438, 251]}}, "conductivity_over_relaxation_time_1e18_per_ohm_m_s": {"300 K": [0.011, 0.11, 1.0, 8.3], "600 K": [0.0067, 0.065, 0.64, 5.6], "900 K": [0.073, 0.058, 0.46, 4.2]}, "conductivity_over_relaxation_time_by_axis_1e18_per_ohm_m_s": {"a": {"300 K": [0.011, 0.11, 1.1, 8.7], "600 K": [0.0068, 0.067, 0.66, 5.7], "900 K": [0.059, 0.055, 0.45, 4.1]}, "b": {"300 K": [0.015, 0.15, 1.4, 12], "600 K": [0.0096, 0.094, 0.93, 8.3], "900 K": [0.11, 0.084, 0.67, 6.2]}, "c": {"300 K": [0.0063, 0.063, 0.61, 4.3], "600 K": [0.0036, 0.035, 0.34, 3.0], "900 K": [0.056, 0.034, 0.25, 2.3]}}, "undoped_seebeck_coefficient_microvolt_per_K": {"600 K": -587, "900 K": -405}, "undoped_seebeck_coefficient_with_scattering_by_density_of_states_microvolt_per_K": {"600 K": -641, "900 K": -409}, "undoped_seebeck_coefficient_by_axis_microvolt_per_K": {"a": {"600 K": -556, "900 K": -391}, "b": {"600 K": -586, "900 K": -402}, "c": {"600 K": -621, "900 K": -424}}, "undoped_conductivity_over_relaxation_time_1e18_per_ohm_m_s": {"600 K": 0.0042, "900 K": 0.11}, "undoped_conductivity_over_relaxation_time_by_axis_1e18_per_ohm_m_s": {"a": {"600 K": 0.0033, "900 K": 0.084}, "b": {"600 K": 0.006, "900 K": 0.15}, "c": {"600 K": 0.0032, "900 K": 0.083}}, "undoped_carriers_of_each_sign_per_cm3": {"600 K": 3.9e+16, "900 K": 1.1e+18}, "fermi_level_below_the_valence_band_top_eV": {"300 K": [-0.14, -0.08, -0.02, 0.07], "600 K": [-0.35, -0.23, -0.11, 0.02], "900 K": [-0.55, -0.41, -0.23, -0.04]}, "conductivity_mass_in_electron_masses": {"300 K": [2.6, 2.6, 2.7, 3.4], "600 K": [4.3, 4.3, 4.4, 5.0], "900 K": [6.1, 6.1, 6.2, 6.7]}, "seebeck_mass_in_electron_masses": {"300 K": [4.1, 4.1, 4.2, 4.7], "600 K": [4.5, 4.5, 4.5, 4.5], "900 K": [4.4, 4.4, 4.4, 4.3]}, "highest_power_factor_over_relaxation_time_1e10_W_per_m_K2_s": {"300 K": 13, "600 K": 21, "900 K": 23}, "doping_at_that_power_factor_per_cm3": {"300 K": 7e+20, "600 K": 1e+21, "900 K": 1e+21}, "seebeck_coefficient_at_that_power_factor_microvolt_per_K": {"300 K": 149, "600 K": 194, "900 K": 235}, "gap_of_these_bands_eV": 0.81}, "ground_state": {"method": "r²SCAN", "program": "dft", "energy_above_hull_meV_per_atom": 72, "magnetic_order": "none"}, "notes_on_the_results": {"notes": ["HSE06's levels were calculated at every k-point. A rough fit to them, from r²SCAN's bands, served only to choose the first of those k-points.", "The bands have a gap of 0.81 eV, against an overlap of 0.11 eV in r²SCAN with spin–orbit coupling. HSE06 was made self-consistent on a thin k-mesh, which can widen a narrow gap by about 0.05 eV.", "Within 0.3 eV of their top, the valence bands have maxima at a point near k = (0.61, 0.51, 0.01) (4 valleys, in one spin–orbit branch), at the zone-boundary point k = (1, 0, 0) (one valley, 0.06 eV lower), at Γ (one valley, 0.12 eV lower), at a point near k = (0.52, 0.33, 0) (4 valleys, in one spin–orbit branch, 0.25 eV lower) and further off at other points. Here k is in the reciprocal axes of the conventional cell. Valleys with a barrier of under 15 meV between them count as one. Where the coupling parts the spins, a valley that is named for a point may lie beside it. Where two bands cross, the interpolation can make the crossing look like a valley.", "The sums count the calculated bands' states within 1.2 eV of the band edges, with BoltzTraP2's limit on the Fermi function's argument (fd._FD_XMAX) set to 60. For the second set, our script finds the mean squared velocity at each energy in bins of 0.005 meV, on up to eight randomly shifted k-meshes.", "BoltzTraP2 interpolated the bands from 229 k-points that symmetry leaves distinct, and misses further points near the edges by about 2 meV. As a check, the sums were repeated with those further points in the interpolation, with other random shifts. That changes the given tables of Seebeck coefficients and conductivities by 1% or less, with a coefficient's size taken as at least 86 μV/K and at most 500.", "If the real crystal has a gap, even HSE06 may leave it too narrow or closed, since the structure was relaxed without one, which can move the bonds that set it.", "The undoped crystal's own electrons and holes change the coefficient by 10 μV/K or more up to 10¹⁸ per cm³ at 600 K and up to 10¹⁹ at 900 K, and the second set's often at heavier doping and lower temperature too. Those values, of which some even have their sign reversed, hang on the gap, and on giving electrons and holes the same relaxation time.", "The undoped values hang on the gap, and the coefficient above all on the assumption that electrons and holes have the same relaxation time. At 600 K they hold only for a perfect crystal, since a real one's defects can outnumber so few carriers. At 300 K so few carriers cross the gap that they aren't given.", "The highest power factor is sought among the dopings of 10¹⁷ to 10²¹ per cm³ that give the coefficient the carriers' own sign, and leave the Fermi level within 0.5 eV of the gap. At 600 and 900 K it is still rising at one of those limits."]}, "run_times": {"this_property": ["r²SCAN+SOC single point with band energies, 8 runs (8 atoms, 480 k-points): from 19 s (bands at 25 k-points) to 41 s (bands at 102 k-points) on 16 vCPUs (AMD EPYC), summing to 3.7 min.", "Gaussian-process model of a hybrid's correction to the bands, 4 runs: 2 to 4 s each on 4 vCPUs (Intel Xeon), summing to 14 s.", "HSE06+SOC single point with band energies, 3 runs (8 atoms, 32 k-points, light settings): from 60 s to 65 s (both of those: bands at 17 k-points) on 16 vCPUs (AMD EPYC), summing to 3.1 min.", "HSE06+SOC single point with band energies, 2 runs (8 atoms, 32 k-points, bands at 138 k-points, light settings): 11 to 16 min each on 16 vCPUs (Intel Xeon).", "BoltzTraP2, band interpolation and Boltzmann transport, 2 runs (8 atoms, 12 bands): 43 s (269 irreducible k-points) and 54 s (229 irreducible k-points) on 4 vCPUs (AMD EPYC).", "BoltzTraP2, band interpolation and search for valleys (8 atoms, 12 bands, 229 irreducible k-points): 26 s on 4 vCPUs (AMD EPYC).", "Together these used 9.3 vCPU-hours."]}}